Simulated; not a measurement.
{"formula": "K(IF5)2(HF2)", "space_group": "I4/mcm", "property": "effective masses", "method": {"name": "r²SCAN without spin–orbit coupling or phonons, as the bare bands' conductivity masses, averaged over each edge's carriers at 300 K", "program": "The DFT code and BoltzTraP2 26.3.1", "known_error": "We have no test on bands as narrow as its holes', whose masses depend strongly on the functional, and whose real carriers often hop as small polarons, while in our tests the electrons' masses of 12 semiconductors were 8% off HSE06's."}, "notes": ["A carrier's mass is the harmonic mean over directions.", "The distance to the next band is the least at one k-point, among the states within 0.1 eV of the edge.", "Spin–orbit coupling on its heavy atoms can change the masses markedly.", "Values are capped at 50 mₑ. A heavier mass is only rough, and the interpolation's noise can make it far too light.", "Coordinates of k are in the reciprocal axes of the conventional cell.", "The remaining notes are on the crystal's structure and ground state.", "The gap of a halide in r²SCAN is typically 25 to 35% too narrow, by our tests.", "With spin–orbit coupling a gap in r²SCAN is usually too narrow, so it needn't be nearer the real one than the gap without."], "structure": {"cell": {"a": 9.812, "c": 10.586}, "sites": [["K", "4a", 0, 0, 0.25], ["H", "4b", 0, 0.5, 0.25], ["I", "8h", 0.157, 0.657, 0], ["F", "8g", 0, 0.5, 0.1422], ["F", "8h", 0.2907, 0.7907, 0], ["F", "32m", 0.0834, 0.2215, 0.3749]], "relaxed_in": "r²SCAN", "starting_structure": "a measured one from the Crystallography Open Database"}, "values": {"electron_mass_mₑ": 1.9, "electron_masses_by_direction_mₑ": {"in the ab plane": 2.0, "along c": 1.8}, "electron_density_of_states_mass_mₑ": 1.8, "effective_density_of_conduction_states_at_300_K_per_cm3": 5.9e+19, "conduction_bottom_at": "zone-boundary point k = (0, 0, 1)", "distance_to_the_next_conduction_band_eV": 0.24, "hole_mass_mₑ": 13, "hole_masses_by_direction_mₑ": {"in the ab plane": "over 50", "along c": 4.9}, "hole_density_of_states_mass_mₑ": 14, "effective_density_of_valence_states_at_300_K_per_cm3": 1.3e+21, "valence_top_at": "zone-boundary point k = (0, 0, 1)", "distance_to_the_next_valence_band_eV": 0.0}, "ground_state": {"method": "r²SCAN", "program": "dft", "energy_above_hull_meV_per_atom": 0, "magnetic_order": "none"}, "notes_on_the_results": {"notes": ["Holes, whose edge lies at the zone-boundary point k = (0, 0, 1): 69 mₑ in the ab plane and 4.88 along c, with a harmonic mean of 12.8. Their density-of-states mass, with all bands and valleys, is 14.0 mₑ. At the edge's own wavevector, the next band lies 0.08 eV lower. Among the states within 0.1 eV of the edge, that vertical distance falls to zero."]}, "run_times": {"this_property": ["r²SCAN single point with band energies, 5 runs (32 atoms, 3×3×3 k-mesh): from 10 s (bands at 18 k-points) to 63 s (bands at 320 k-points) on 16 vCPUs (AMD EPYC), summing to 3.5 min.", "r²SCAN single point with band energies (32 atoms, 3×3×3 k-mesh, bands at 5 k-points): 16 s on 4 vCPUs (AMD EPYC).", "BoltzTraP2, band interpolation and Boltzmann transport (32 atoms, 8 bands, 365 irreducible k-points): 8 s on 4 vCPUs (Intel Xeon).", "Together these used 57 vCPU-minutes."]}}